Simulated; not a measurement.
{"formula": "Cd(HSO4)2", "space_group": "P2_1/c", "property": "orbital make-up of the electronic states", "method": {"name": "r²SCAN+rVV10, with Löwdin's projections of the states", "program": "our DFT code", "known_error": "In our tests on 61 crystals, our DFT code and VASP agreed within 0.05 eV on a centre and 1 point on a share nine times in ten, but another choice of orbitals often changes a share by 10 to 60% of itself, and typically moves a centre by 0.1 eV, or by 0.3 for an early metal's d and 0.7 for a metal's p."}, "notes": ["Our DFT code projects the states on free atoms' orbitals, made orthogonal by Löwdin's method, and our own script averages over energy, so counts and shares are approximate.", "A shell's centre is the mean energy of the middle 80% of its filled states, over all its element's atoms, and its marks are the means around their 10% and 90% points. Its count includes its share of the bonds, so a formally empty shell has one too.", "In our tests against measurement (in arXiv:1505.05245 and arXiv:2007.11150), r²SCAN put the d states of Zn and Cd 1.6 to 3.2 eV too high.", "Energies are from the valence-band top, and states are counted down to −12 eV, or −17 for Cd 4d. A shell may have gaps between its marks, so its centre is a mean and needn't be a level. Weight in a distant band can pull a mark far out, and the centre too.", "The shares of the highest filled and the lowest empty state are means over any states that are degenerate with them. Those within 0.3 eV can differ, since a flatter band nearby can outweigh that state.", "The remaining notes are on the crystal's structure and ground state.", "The gap in r²SCAN+rVV10 is typically 20 to 30% too narrow, by our tests."], "caution": "Some of these results are doubtful; see the notes after them.", "structure": {"cell": {"a": 5.3, "b": 12.783, "c": 8.598, "beta": 93.39}, "sites": [["Cd", "4e", 0.2066, 0.046, 0.2543], ["H", "4e", 0.0626, 0.2228, 0.8046], ["H", "4e", 0.4443, 0.7274, 0.4342], ["S", "4e", 0.2668, 0.6484, 0.0531], ["S", "4e", 0.2974, 0.0917, 0.8744], ["O", "4e", 0.0296, 0.6717, 0.1285], ["O", "4e", 0.1732, -0.0105, 0.8675], ["O", "4e", 0.1472, 0.1616, 0.7545], ["O", "4e", 0.2484, 0.5462, 0.9805], ["O", "4e", 0.2817, 0.7341, 0.9259], ["O", "4e", 0.2882, 0.1417, 0.0286], ["O", "4e", 0.4443, 0.5866, 0.6742], ["O", "4e", 0.49, 0.6606, 0.1589]], "relaxed_in": "r²SCAN+rVV10", "starting_structure": "a calculated one from the Materials Project"}, "values": {"filled_shells": {"Cd 4d": {"electrons_per_atom": 10.0, "centre_eV": -5.7, "lower_mark_eV": -7.1, "upper_mark_eV": -3.8}, "H 1s": {"electrons_per_atom": 0.4, "centre_eV": -8.43, "lower_mark_eV": -10.3, "upper_mark_eV": -3.9}, "S 3p": {"electrons_per_atom": 1.3, "centre_eV": -6.22, "lower_mark_eV": -8.7, "upper_mark_eV": -3.3}, "O 2p": {"electrons_per_atom": 4.9, "centre_eV": -3.0, "lower_mark_eV": -7.6, "upper_mark_eV": -0.4}}, "shares_within_0.3_eV_of_the_valence_band_top_percent": {"O 2p": 96, "Cd 4d": 3, "the rest": 1}, "shares_within_0.3_eV_of_the_conduction_band_bottom_percent": {"O 2p": 9, "H 1s": 4, "S 3p": 1, "the rest": 86}, "shares_of_the_highest_filled_state_percent": {"O 2p": 97, "Cd 4d": 2, "the rest": 1}, "shares_of_the_lowest_empty_state_percent": {"O 2p": 7, "H 1s": 5, "S 3p": 1, "the rest": 87}}, "ground_state": {"method": "r²SCAN+rVV10", "program": "our DFT code", "energy_above_hull_meV_per_atom": 0, "magnetic_order": "none"}, "notes_on_the_results": {"notes": ["What a shell has below the lowest energy that is counted, as in the 2s bands of N, O and F, is left out, so its count can be short. That limit may run through a band here, so the marks and centres of H 1s may depend on it.", "The rest of the states lies in shells that aren't named, such as most elements' outer s, or in no orbital, as between the atoms. At the conduction-band bottom it is so large that the named shells are a poor description. Most metals' empty p shells aren't projected on, so their neighbours' counts and shares take in part of that weight."]}, "run_times": {"this_property": ["Our DFT code, r²SCAN+rVV10 single point with density of states (52 atoms, 45 k-points, 385-point k-mesh for the density of states): 98 s on 16 vCPUs (AMD EPYC)."]}}